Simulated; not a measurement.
{"property": "migration barrier of a dopant or an impurity", "host": "La2O3", "host_structure": "hexagonal", "guest": "As", "defect": "interstitial As", "charge": -1, "unpaired_electrons": 0, "choice_of_charge": "A rough first look in r²SCAN tried the charges +5, +3, +1 and −1. This one was taken as the lowest of those over part of the gap. It needn't be the stable one at a given Fermi level.", "definition": "The highest point of the lowest path that was found on which the guest can travel without end in at least one direction, counted from the defect's lowest form (a form is a relaxed local minimum), at a fixed charge and spin. As for diffusion in equilibrium, the path needn't pass through that form, though a guest that starts there has to get out of it first. The guest may take a host atom's site while that atom stays beside it (within 3.3 Å for the lowest form, unless the path has a lower one, and about 4.7 Å on the way, or 0.3 Å more in the larger cell). It leaves out the energy to form the defect, and any trapping at others.", "method": "Plane-wave PAW DFT in our DFT code, on the host's r²SCAN lattice, with the supercell fixed and all atoms free. Forms were relaxed from many starts and joined by climbing-image elastic bands, in r²SCAN at 420 eV, in 90 sites with one mean-value k-point. The search then went on from its low forms and hops in 240 sites with the Γ point. In all it took 117 relaxations and 95 bands in r²SCAN. r²SCAN's barrier is from single points on the deciding structures, at 520 eV with one mean-value k-point. HSE06's adds to each of those the change from r²SCAN to HSE06 in the 90-site cell, where both relaxed the forms and the bands. HSE06 had no search of its own. The barrier has no spin polarisation. Single points at 420 eV, with the searches' k-points, then tested the lowest form and the highest saddle against r²SCAN's triplet and, if that lay under 2.5 eV above, against a start with opposite spins. Warnings about magnetism can come from those. A charged cell has a uniform background, and no correction, which would nearly cancel in a barrier. There is no zero-point, thermal, spin–orbit or added dispersion term.", "known_errors": "Against measured barriers of interstitials, r²SCAN missed 13 in covalent semiconductors, mostly silicon, by 0.11 eV on average (at worst 0.75 too low); 5 of H, Li and He in TiO₂, SnO₂ and In₂O₃ by 0.42 eV on average (at worst 1.15 too low); and 10 loosely measured ones, most in nitrides, by 0.43 eV on average (at worst 1.15 too low). HSE06 did about as well. None was of a halogen or in HfO₂, ZrO₂ or Al₂O₃, and a measured barrier can include trapping or be along a harder direction. The search can miss a lower form or path. A second one, with other random starts and twice the effort, moved 3 of 97 barriers by over 0.1 eV. VASP, on the same structures, came within 0.02 eV of 18 r²SCAN barriers of closed-shell defects in hosts with a gap, on average, and 0.11 at worst.", "doubts": ["Some of these results are doubtful; see the notes after them."], "migration_barrier_eV": {"r2SCAN": 0.44, "HSE06": 0.47}, "r2SCAN_barrier_is_for_travel": "within the (0 0 1) plane", "directions": {"about": "These are r²SCAN's as relaxed, and those by extent count from form A. Directions and planes are in the conventional cell, and stand for their equivalents, which together may span more dimensions than one path does. All but the lowest had a lighter search, and so are upper bounds.", "r2SCAN_barriers_by_extent_of_travel_eV": {"within the (0 0 1) plane": 0.44, "in all three dimensions": 1.21}, "if_it_never_rests_on_a_host_site": {"r2SCAN_barrier_eV": 0.18, "from_a_form_whose_r2SCAN_energy_is_eV": 0.26, "which_is": "As between the sites. Nearest to the guest are 1 O at 1.98 Å."}}, "path": {"about": "Structures and energies here are r²SCAN's as relaxed, before the final single points, and energies count from form A. A letter stands for all of a form's copies by symmetry, and a hop may be taken either way. Up to five of the lowest forms are listed, with those on the path. Other atoms than those named may lie well off their sites.", "forms": {"A": {"r2SCAN_energy_eV": 0.0, "is": "As on a site of O, with a displaced O atom 1.8 Å from it. Nearest to the guest are 1 O at 1.83 Å."}, "B": {"r2SCAN_energy_eV": 0.26, "is": "As between the sites. Nearest to the guest are 1 O at 1.98 Å."}, "C": {"r2SCAN_energy_eV": 0.31, "is": "As between the sites. Nearest to the guest are 1 O at 1.99 Å."}, "D": {"r2SCAN_energy_eV": 0.51, "is": "As between the sites. Nearest to the guest are 1 O at 2.03 Å and 1 O at 2.44 Å."}, "E": {"r2SCAN_energy_eV": 0.73, "is": "As 1.0 Å from a site of O, with a displaced O atom 1.9 Å from it. Nearest to the guest are 1 O at 1.88 Å."}}, "hops": [{"hop": 1, "between": ["B", "B"], "largest_moves": "As by 2.0 Å", "r2SCAN_energies_along_it_eV": [0.26, 0.26, 0.35, 0.44, 0.42, 0.42, 0.4, 0.26], "is_the_highest": true}], "a_sequence_of_hops_that_repeats": [1], "at_the_highest_saddle": "Nearest to the guest are 1 O at 1.91 Å.", "r2SCAN_top_of_the_lowest_path_found_that_passes_through_A_as_relaxed_eV": 1.21}, "r2SCAN_as_relaxed_by_sites_in_the_supercell_eV": {"90": 0.47, "240": 0.44, "90, for the larger cell's form and saddle": 0.47}, "structures": {"about": "The cells are the host's r²SCAN ones. The atoms are those within 4.5 Å of the guest, in Å from it, as r²SCAN relaxed them. The saddle needn't lie beside the lowest form.", "space_group": "P-3m1 (164)", "conventional_cell_ang": [[3.936, 0.0, 0.0], [-1.968, 3.408, 0.0], [0.0, 0.0, 6.124]], "supercell_ang": [[15.743, 0.0, 0.0], [-7.872, 13.634, 0.0], [0.0, 0.0, 18.372]], "lowest_form": ["As 0.00 0.00 0.00", "O 1.52 0.88 0.49", "La -1.99 1.31 -1.59", "La 0.14 -2.38 -1.59", "La -1.96 -1.13 1.84", "La 2.12 1.22 -1.70", "La 2.09 -1.06 1.83", "La 0.12 2.35 1.83", "O -1.85 -1.07 -2.12", "O 0.09 2.38 -2.22", "O 2.11 -1.12 -2.22", "O 0.08 -2.22 2.47", "O -1.89 1.18 2.47", "O 2.16 1.25 2.74", "O -3.87 0.08 0.13", "O -1.86 -3.39 0.13", "O -1.94 3.47 0.09", "O 2.03 -3.42 0.09", "O 4.28 -0.02 0.10", "O 2.13 3.73 0.10"], "highest_saddle": ["As 0.00 0.00 0.00", "O 0.51 -0.52 -1.77", "La -1.77 0.72 -1.90", "O -1.35 0.51 2.30", "La 0.69 -0.85 2.53", "La 2.61 0.61 -1.39", "La 0.54 -2.87 -1.11", "O 0.61 -2.92 1.33", "O -1.59 2.80 -0.66", "O 2.60 0.48 2.05", "O -3.41 -0.42 -0.61", "O 0.51 2.10 -2.93", "La -1.43 2.80 1.84", "O 2.53 2.75 -0.51", "O -1.82 -1.82 -2.88", "La -3.37 -0.56 1.84", "La 0.49 3.89 -1.22", "O 0.50 3.94 1.20", "La 2.45 2.81 1.94", "O 0.68 2.00 3.65", "O -1.43 -3.96 -0.54", "La 0.52 -0.55 -4.23", "O -1.40 -2.12 3.52", "O 2.80 -1.80 -2.78", "O 4.40 -0.52 -0.45"]}, "notes_on_the_results": {"doubts": ["The lowest form's or the saddle's largest moves, in the smaller cell and then in HSE06, add up to over 0.8 Å, so HSE06's value is less sure."]}, "warnings_in_any_run_including_those_set_aside": {"cutoff_below_recommended": "The cutoff of 420 eV is below the recommended 500 eV.", "neb_end_point": "The last end point is at least 1.204 eV higher than another geometry on the same side of the energy maximum, so the barrier from this end point is underestimated.", "barrier_in_doubt": "The path is highest at an end point, so it has no barrier, to the accuracy of force_tolerance.", "lost_moment": "An atom or the cell lost its initial magnetic moment."}, "run_times": ["a first look at one charge, with several r²SCAN relaxations side by side, in our DFT code (91 atoms): 299 s on 16 vCPUs (AMD EPYC).", "a stretch of the search, which is many r²SCAN relaxations and elastic bands, in our DFT code, 6 runs (91 to 241 atoms): 1,562 to 7,869 s each on 16 vCPUs (AMD EPYC).", "r²SCAN single point, in our DFT code, 2 runs (91 atoms): 51 to 56 s each on 16 vCPUs (AMD EPYC).", "r²SCAN single point, at the higher cutoff and on the finer mesh, in our DFT code, 2 runs (241 atoms): 159 to 173 s each on 16 vCPUs (AMD EPYC).", "relaxations in r²SCAN and then in HSE06, in our DFT code (91 atoms): 163 s on 16 vCPUs (AMD EPYC).", "elastic bands in r²SCAN and then in HSE06, with their ends' relaxations, in our DFT code (91 atoms): 1,038 s on 16 vCPUs (AMD EPYC).", "HSE06 single point, in our DFT code (91 atoms): 94 s on 16 vCPUs (AMD EPYC).", "r²SCAN single points that test a closed shell against spin-polarised states, in our DFT code (241 atoms): 609 s on 16 vCPUs (AMD EPYC).", "r²SCAN and HSE06 single points that test a closed shell against spin-polarised states, in our DFT code, 2 runs (91 atoms): 333 to 581 s each on 16 vCPUs (AMD EPYC)."]}